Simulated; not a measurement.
{"formula": "YAlO3", "space_group": "P6_3/mmc", "property": "the band gap in LAK, TASK, mTASK or HLE17, semilocal stand-ins for a hybrid", "method": {"name": "a meta-GGA made for gaps, starting from the crystal as relaxed in r²SCAN", "program": "VASP 6.6.1", "settings": {"functional": "LAK"}, "run_in": "LAK", "in_general": "Each meta-GGA is self-consistent on the ground state's structure and magnetic order, without spin–orbit coupling. In our tests against measured gaps, mean errors for s–p semiconductors and wide-gap insulators were: TASK +0.1 and −0.5 eV, mTASK +0.4 and +0.5, LAK −0.2 and −2.4, HLE17 −0.3 and −1.7, and r²SCAN −0.6 and −2.5. All were low for oxides with empty d shells, and TASK averaged −0.7 in oxides and fluorides. VASP gives the levels, and our own scripts find the band edges. Any check in GPAW calls Libxc through a wrapper of our own for LAK and HLE17, and makes some of its PAW files afresh.", "caveats": ["This hexagonal YAlO₃ follows an early report. A later study finds that compound to hold carbonate."]}, "structure": {"cell": {"a": 3.456, "c": 11.365}, "sites": [["Y", "2a", 0, 0, 0], ["Al", "2c", "1/3", "2/3", 0.25], ["O", "2b", 0, 0, 0.25], ["O", "4f", "1/3", "2/3", 0.0916]], "relaxed_in": "r²SCAN", "starting_structure": "a calculated one from the Materials Project"}, "values": {"band_gap_in_LAK_in_eV": 4.61, "excess_of_the_least_direct_gap_over_the_band_gap_in_LAK_in_eV": 0.34}, "notes_on_the_results": {"notes": ["Band gap in LAK, by VASP, on the structure that r²SCAN gave: 4.61 eV, indirect, from K to Γ. The least direct gap is 4.95 eV, at Γ.", "Band gap in r²SCAN itself, by our DFT code in the ground state: 4.37 eV, indirect, from K to Γ."]}, "run_times": {"this_calculation": ["VASP, LAK ground state and band-edge search (10 atoms, 98 k-points): 92 s on 16 vCPUs (Intel Xeon)."]}}